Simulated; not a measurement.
{"formula": "TiPd3", "space_group": "P6_3/mmc", "property": "a structure, formation energy and energy above competing phases from up to four learned potentials", "method": {"name": "a look by learned potentials, starting from the crystal as relaxed in r²SCAN", "program": "UPET 0.3.1; MACE 0.3.16; ASE 3.30", "run_in": "the learned potential PET-MAD", "as_run": ["Learned potentials relaxed the crystal again, with its symmetry kept, so the structure and all values here come from their relaxations and not from DFT's. They give no moments and no gap. This is PET-MAD's structure."], "in_general": "Up to four learned potentials, and not DFT, relax the crystal, its elements and its likeliest competing phases: PET-MAD 1.6 and PET-OMATPES, which learned r²SCAN, and PET-OMat and MACE-MPA-0, which learned PBE. The first that suits it gives the values. None has dispersion or tells magnetic orders apart. For nine in ten dense, nonmagnetic crystals, volume was within 1% of r²SCAN's, and energy above competing phases within 25 meV per atom. ASE relaxes each structure, and our own scripts compare their energies. A gas is taken as a solid, with a fixed correction to r²SCAN's gas in the potentials that learned that functional."}, "notes": ["potential | learned from | space group | volume (Å³ per atom) | formation energy (eV per atom) | height above the lowest mixture (meV per atom) | height above the formula's lowest other listed structure (meV per atom)", "Fixed settings of the potentials' relaxations of a crystal and its competing phases, unless a run says otherwise: BFGS moves the atoms and the cell together, in steps of up to 0.15 Å, until the forces are under 0.003 eV/Å or ten energies in a row lie within 0.04 meV per atom. It stops after 300 steps, or fewer in a cell of over 20 atoms, and has then settled only if its energy moved by under 2 meV per atom in the last fifth of those steps."], "values": {"volume_in_a_learned_potential_at_its_own_relaxed_structure_in_Å³_per_atom": 14.78, "formation_energy_in_a_learned_potential_at_its_own_relaxed_structures_in_eV_per_atom": -0.665, "energy_above_competing_phases_in_a_learned_potential_at_its_own_relaxed_structures_in_meV_per_atom": 9}, "structure": {"cell": {"a": 5.506, "c": 8.993}, "sites": [["Ti", "2a", 0, 0, 0], ["Ti", "2c", "1/3", "2/3", 0.25], ["Pd", "6g", 0.5, 0, 0], ["Pd", "6h", 0.8336, 0.6672, 0.25]], "relaxed_in": "r²SCAN", "starting_structure": "a calculated one from the Materials Project"}, "notes_on_the_results": {"notes": ["Learned potentials relaxed the crystal again, with its symmetry kept, so the structure and all values here come from their relaxations and not from DFT's. They give no moments and no gap. This is PET-MAD's structure.", "Relaxed TiPd₃: space group P6_3/mmc, 16 atoms in the primitive cell, 14.78 Å³ per atom, 10.31 g/cm³", "{\"group\": \"P6_3/mmc\", \"cell\": {\"a\": 5.509, \"c\": 8.996}, \"sites\": [[\"Ti\", \"2a\", 0, 0, 0], [\"Ti\", \"2c\", \"1/3\", \"2/3\", 0.25], [\"Pd\", \"6g\", 0.5, 0, 0], [\"Pd\", \"6h\", 0.8337, 0.6674, 0.25]]}", "Neighbours: Ti1 has 12 Pd at 2.75 Å [cuboctahedron]. Ti2 has 12 Pd at 2.75 Å [anticuboctahedron]. Pd1 has 4 Ti at 2.75 Å and 8 Pd (4 at 2.75 and 4 at 2.76 Å) [cuboctahedron]. Pd2 has 8 Pd (2 at 2.75 and 6 at 2.76 Å) and 4 Ti at 2.75 Å [anticuboctahedron]. The shortest Ti–Ti distance is 3.90 Å.", "PET-MAD | r²SCAN | P6_3/mmc | 14.78 | −0.665 | −70 | 9", "PET-OMATPES | r²SCAN | P6_3/mmc | 14.78 | −0.652 | −72 | 1", "PET-OMat | PBE | P6_3/mmc | 15.10 | −0.652 | −76 | 0", "MACE-MPA-0 | PBE | P6_3/mmc | 15.16 | −0.639 | −73 | 1", "Each potential's energies are on its own scale. It relaxed the elements too, and the listed phases that were likeliest to compete: 4 compounds of other formulas and 2 other structures of this formula. In PET-MAD the energy above these competing phases is 9 meV per atom, which is the height above the lowest other listed structure.", "In each potential, the lowest mixture is 62% Ti₃Pd₇ (from Alexandria, space group C2/m) and 38% TiPd₅ (structure by analogy, space group Cmmm), by atoms. In PET-MAD and PET-OMATPES, the formula's lowest other listed structure is TiPd₃ (space group P6_3/mmc). In PET-OMat and MACE-MPA-0, it is TiPd₃ (from the Materials Project, space group Pm-3m).", "Relaxing the crystal took 5 steps in PET-MAD, 4 steps in PET-OMATPES (from PET-MAD's result), 7 steps in PET-OMat and 7 steps in MACE-MPA-0."]}, "run_times": {"this_calculation": ["The learned potentials MACE-MPA-0, PET-MAD, PET-OMat and PET-OMATPES, relaxation in each, 11 runs: from 16 s (3 atoms) to 41 s (2 atoms) on 4 vCPUs, summing to 4.6 min."]}}